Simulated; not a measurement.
{"material": "amorphous Al₀.₉Ho₀.₁O₁.₅ on Si", "family": "amorphous insulators on silicon, germanium and other cubic channels", "design": {"channel": "Si", "host": "Al", "guest": "Ho", "share": 0.1, "nitrogen": 0}, "what": "one periodic stack of amorphous Al₀.₉Ho₀.₁O₁.₅ and Si(001), with two interfaces", "formula": "Al47Ho5O94Si88", "method": "A stack is periodic, with two abrupt interfaces on Si(001), and has no native oxide, interlayer, hydrogen or fixed charge. The insulator has just enough extra anions to take the electrons of the faces' cut bonds. The insulator was melted and quenched between the faces by the learned potential PET-MAD, with every mass set to 25 u, under restraints that keep the channel whole, its back bonds free of anions, the anions apart and the film unpolarised. Then r²SCAN relaxed it for up to about eight steps at one k-point, with the channel's inner planes held, and lined up the two sides by the potentials at their atoms. The insulator's edges are medians over 6 cells of the glass alone, which PET-MAD quenched and r²SCAN relaxed. They are from PBE0 with 1/ε∞ of exact exchange, in one snapshot of PET-MAD's zero-point and 300 K vibrations. The channel's edges are HSE06's at r²SCAN's lattice, with the valence edge raised as spin–orbit coupling raises r²SCAN's. The code is our DFT code, but for the channel's lattice and spin–orbit shift and the glass's ε∞, which are VASP's.", "check_against_measurements": {"summary": "This method failed its check, against internal photoemission from one group on 12 channels and photoemission from seven groups on silicon. Between channels, a change in the insulator's conduction edge over the channel's valence edge was 0.68 eV off (root mean square), where 0.5 was allowed and predicting no change gives 0.70. A change of insulator was 0.69 eV off for electrons, against 0.64, and 0.87 for holes, against 0.92. Without silica, both were about twice as far off as predicting no change. Against internal photoemission, the conduction edges of insulators other than silica lay 0.5 eV too low on silicon, on average, and 0.5 eV too high on germanium. Barriers for holes were 0.7 eV too high on average, and Al₂O₃'s and HfO₂'s on silicon 0.9 to 2.3 eV too high. Nine of the alloy channels weren't compared, SiGe among them. The channel's gap, which the barrier for electrons subtracts, is unchecked, as are the density, the permittivity and the bonds.", "properties": {}}, "known_limit": "Where our DFT code holds a lanthanide's 4f shell in the core, it uses pslibrary's PAW files with an added f projector. That projector was set by agreement with VASP, so a repeat in VASP isn't wholly independent.", "caveats": ["The potential feels no long-range field, and it sets where the ions near the interface end up, and so the interface's dipole. Melting eight pairs again in r²SCAN moved their mean barriers by up to 0.7 eV, and the standard errors leave that out.", "A stack has a gap if r²SCAN gives it over 0.3 eV at its one k-point. The others are averaged in, and the mean is unsound if they are the majority.", "The learned potential treated Ho as Y. DFT has Ho with its 4f shell in the core, so the edges leave out any 4f levels.", "By our own rule, a cell is partly crystallised if its cations' strongest Bragg peak is over half a perfect crystal's. Glassy ones have 0.15 to 0.4 of it, and some lie between.", "The hybrid's gaps of these glasses can miss those of real films by about 2 eV either way. Silica's is 9.9 eV against a measured 8.9 (Afanas'ev and Stesmans, 2000)."], "why_null": "On silicon, melts by this potential put the conduction edges of Al₂O₃, AlN and ZrO₂ 0.9 to 1.7 eV below those from internal photoemission, so such melts' barriers are left null where the cations are mostly Al or mostly Zr.", "against_photoemission": "This very pair wasn't compared. In the check's Al₂O₃ on Si, the insulator's conduction edge over the channel's valence edge is 1.37 eV below the median of 4 series of measurements (whose values span 0.6 eV), and the barrier for holes is 1.87 eV above the median of 6 series of measurements (whose values span 1.0 eV). This design may miss by another amount.", "this_stack": {"electron_barrier_ev": null, "hole_barrier_ev": null, "r2scan_gap_at_one_k_point_ev": 0.779}, "mean_of_all_stacks": {"electron_barrier_ev": null, "hole_barrier_ev": null, "percent_with_a_gap": 80.0}, "partly_crystallised": false, "strongest_bragg_peak_of_the_cations": 0.182, "mean_atom_of_the_channel_faces": {"bonds_to_insulator_anions": 2.0, "bonds_to_insulator_cations": 0.0, "bonds_along_the_face": 0.0, "share_with_under_four_bonds": 0.0}, "largest_force_left_ev_angstrom": 0.039, "quench_ps": 13.8, "structure_from_learned_potential": {"lattice_angstrom": [[10.88, 0.0, 0.0], [0.0, 10.88, 0.0], [0.0, 0.0, 30.943]], "sites_fractional": [["Si", 0.0238, 0.0082, 0.4402], ["Si", 0.2313, 0.2158, 0.4412], ["Si", 0.0254, 0.5077, 0.4478], ["Si", 0.2208, 0.7294, 0.4372], ["Si", 0.5123, 0.0207, 0.4438], ["Si", 0.7194, 0.2281, 0.4378], ["Si", 0.5206, 0.527, 0.4393], ["Si", 0.7367, 0.7219, 0.4379], ["Si", 0.1261, 0.3678, 0.4], ["Si", 0.374, 0.1186, 0.3957], ["Si", 0.1189, 0.8693, 0.3926], ["Si", 0.3744, 0.6283, 0.3963], ["Si", 0.6172, 0.3743, 0.395], ["Si", 0.8715, 0.1189, 0.399], ["Si", 0.6232, 0.8734, 0.3996], ["Si", 0.8788, 0.6086, 0.398], ["Si", 0.9977, 0.2483, 0.3542], ["Si", 0.2489, 0.9963, 0.3512], ["Si", 0.992, 0.7427, 0.3516], ["Si", 0.249, 0.4962, 0.3537], ["Si", 0.4946, 0.2481, 0.3515], ["Si", 0.7485, 0.9959, 0.3533], ["Si", 0.499, 0.7533, 0.3526], ["Si", 0.7491, 0.495, 0.352], ["Si", 0.125, 0.125, 0.3076], ["Si", 0.375, 0.375, 0.3076], ["Si", 0.125, 0.625, 0.3076], ["Si", 0.375, 0.875, 0.3076], ["Si", 0.625, 0.125, 0.3076], ["Si", 0.875, 0.375, 0.3076], ["Si", 0.625, 0.625, 0.3076], ["Si", 0.875, 0.875, 0.3076], ["Si", 0.0, 0.0, 0.2637], ["Si", 0.25, 0.25, 0.2637], ["Si", 0.0, 0.5, 0.2637], ["Si", 0.25, 0.75, 0.2637], ["Si", 0.5, 0.0, 0.2637], ["Si", 0.75, 0.25, 0.2637], ["Si", 0.5, 0.5, 0.2637], ["Si", 0.75, 0.75, 0.2637], ["Si", 0.125, 0.375, 0.2197], ["Si", 0.375, 0.125, 0.2197], ["Si", 0.125, 0.875, 0.2197], ["Si", 0.375, 0.625, 0.2197], ["Si", 0.625, 0.375, 0.2197], ["Si", 0.875, 0.125, 0.2197], ["Si", 0.625, 0.875, 0.2197], ["Si", 0.875, 0.625, 0.2197], ["Si", 0.0, 0.25, 0.1758], ["Si", 0.25, 0.0, 0.1758], ["Si", 0.0, 0.75, 0.1758], ["Si", 0.25, 0.5, 0.1758], ["Si", 0.5, 0.25, 0.1758], ["Si", 0.75, 0.0, 0.1758], ["Si", 0.5, 0.75, 0.1758], ["Si", 0.75, 0.5, 0.1758], ["Si", 0.125, 0.125, 0.1318], ["Si", 0.375, 0.375, 0.1318], ["Si", 0.125, 0.625, 0.1318], ["Si", 0.375, 0.875, 0.1318], ["Si", 0.625, 0.125, 0.1318], ["Si", 0.875, 0.375, 0.1318], ["Si", 0.625, 0.625, 0.1318], ["Si", 0.875, 0.875, 0.1318], ["Si", 0.9984, 0.0026, 0.0876], ["Si", 0.2504, 0.2535, 0.0838], ["Si", 0.0128, 0.4927, 0.0863], ["Si", 0.2502, 0.7486, 0.0887], ["Si", 0.4979, 0.0035, 0.0898], ["Si", 0.7451, 0.2574, 0.0883], ["Si", 0.5015, 0.4983, 0.0856], ["Si", 0.7531, 0.749, 0.0875], ["Si", 0.1306, 0.3717, 0.033], ["Si", 0.3896, 0.1334, 0.0426], ["Si", 0.1292, 0.8784, 0.0455], ["Si", 0.3767, 0.6284, 0.0436], ["Si", 0.6278, 0.377, 0.0389], ["Si", 0.8746, 0.1368, 0.0466], ["Si", 0.6196, 0.8766, 0.0477], ["Si", 0.8942, 0.6302, 0.0461], ["Si", 0.9639, 0.2631, 0.9914], ["Si", 0.2759, 0.9867, 0.0063], ["Si", 0.0366, 0.735, 0.9986], ["Si", 0.2477, 0.5308, 0.9928], ["Si", 0.5352, 0.2234, 0.9908], ["Si", 0.7336, 0.0188, 0.0095], ["Si", 0.478, 0.7785, 0.0013], ["Si", 0.7868, 0.4915, 0.0047], ["O", 0.6391, 0.5516, 0.896], ["O", 0.6276, 0.56, 0.6116], ["O", 0.4926, 0.213, 0.8404], ["O", 0.5346, 0.2276, 0.6385], ["O", 0.3994, 0.8007, 0.6503], ["O", 0.2497, 0.7797, 0.8], ["Al", 0.3174, 0.7812, 0.5992], ["Al", 0.5154, 0.6669, 0.6339], ["Al", 0.1635, 0.6512, 0.6726], ["O", 0.5347, 0.7281, 0.9566], ["O", 0.6628, 0.5032, 0.82], ["O", 0.0112, 0.7732, 0.7617], ["O", 0.0192, 0.7831, 0.5471], ["Al", 0.4051, 0.7521, 0.8162], ["O", 0.8695, 0.9811, 0.8932], ["Ho", 0.3335, 0.2781, 0.7784], ["O", 0.6586, 0.0282, 0.6097], ["Al", 0.9761, 0.8635, 0.8096], ["O", 0.4876, 0.2686, 0.9436], ["Al", 0.5883, 0.1757, 0.5836], ["O", 0.0073, 0.6391, 0.688], ["O", 0.29, 0.0887, 0.8132], ["Al", 0.227, 0.0685, 0.6843], ["O", 0.2587, 0.8988, 0.5601], ["O", 0.2365, 0.8637, 0.8976], ["Al", 0.8719, 0.2152, 0.7975], ["O", 0.2174, 0.1914, 0.7202], ["O", 0.0128, 0.7625, 0.8544], ["Al", 0.7823, 0.5181, 0.5996], ["O", 0.9751, 0.2195, 0.6682], ["Al", 0.4038, 0.972, 0.5427], ["O", 0.7012, 0.1832, 0.6994], ["O", 0.4342, 0.9156, 0.8085], ["O", 0.822, 0.9311, 0.9811], ["O", 0.8668, 0.3743, 0.7911], ["O", 0.3753, 0.0894, 0.8945], ["Al", 0.6654, 0.6689, 0.9343], ["O", 0.4913, 0.1912, 0.7349], ["Al", 0.2626, 0.9444, 0.7846], ["O", 0.2083, 0.0483, 0.9654], ["Ho", 0.9933, 0.4329, 0.6574], ["O", 0.6542, 0.4012, 0.7363], ["Al", 0.0751, 0.2412, 0.7378], ["O", 0.7801, 0.9093, 0.5546], ["Al", 0.5715, 0.6083, 0.8491], ["O", 0.2057, 0.156, 0.6305], ["Al", 0.725, 0.3214, 0.5315], ["O", 0.7636, 0.7835, 0.719], ["O", 0.897, 0.5165, 0.865], ["Ho", 0.6033, 0.4167, 0.6644], ["Ho", 0.6318, 0.847, 0.7736], ["Al", 0.8084, 0.0507, 0.5825], ["O", 0.795, 0.4362, 0.6494], ["O", 0.2882, 0.251, 0.4872], ["O", 0.0087, 0.9413, 0.4913], ["O", 0.1222, 0.2581, 0.7932], ["O", 0.773, 0.2943, 0.4799], ["Al", 0.9834, 0.4695, 0.77], ["O", 0.7488, 0.7894, 0.9074], ["O", 0.8365, 0.9924, 0.6765], ["Al", 0.8576, 0.1423, 0.6966], ["Al", 0.2389, 0.0166, 0.9123], ["O", 0.1873, 0.4885, 0.5568], ["O", 0.6213, 0.0206, 0.8555], ["Al", 0.4021, 0.5911, 0.7316], ["O", 0.3163, 0.5122, 0.9469], ["O", 0.999, 0.4644, 0.4965], ["Al", 0.9628, 0.1176, 0.8964], ["O", 0.8584, 0.574, 0.755], ["Ho", 0.3792, 0.3701, 0.5283], ["Al", 0.274, 0.4945, 0.6042], ["Al", 0.6364, 0.8791, 0.5862], ["O", 0.3025, 0.9466, 0.7278], ["Al", 0.0252, 0.5957, 0.8521], ["Al", 0.4396, 0.0491, 0.8434], ["Al", 0.8683, 0.869, 0.9343], ["O", 0.1024, 0.972, 0.6763], ["O", 0.4896, 0.5804, 0.6829], ["O", 0.6037, 0.7639, 0.8367], ["Al", 0.9043, 0.7041, 0.7251], ["O", 0.4596, 0.4836, 0.4834], ["O", 0.392, 0.0625, 0.6638], ["Al", 0.0513, 0.1892, 0.617], ["O", 0.431, 0.1115, 0.5733], ["Al", 0.7168, 0.8763, 0.6752], ["Al", 0.1528, 0.689, 0.7687], ["Al", 0.0116, 0.7208, 0.6002], ["Al", 0.9735, 0.9475, 0.6474], ["O", 0.7331, 0.2938, 0.8734], ["Al", 0.753, 0.4518, 0.8701], ["O", 0.8084, 0.4402, 0.5528], ["O", 0.9612, 0.0554, 0.602], ["O", 0.127, 0.1103, 0.4524], ["O", 0.63, 0.6241, 0.4521], ["O", 0.1878, 0.505, 0.6513], ["Al", 0.1434, 0.8602, 0.5198], ["O", 0.5772, 0.9506, 0.7016], ["O", 0.9477, 0.156, 0.8405], ["O", 0.1219, 0.0935, 0.8835], ["O", 0.873, 0.382, 0.9845], ["O", 0.9128, 0.811, 0.6303], ["O", 0.9505, 0.5705, 0.5956], ["Al", 0.7441, 0.4745, 0.7739], ["O", 0.3739, 0.8818, 0.9886], ["O", 0.4876, 0.8535, 0.5689], ["Al", 0.4128, 0.2536, 0.8943], ["O", 0.1401, 0.6355, 0.9829], ["O", 0.6396, 0.1136, 0.9831], ["Al", 0.3622, 0.1954, 0.6185], ["O", 0.4774, 0.7044, 0.7653], ["O", 0.0941, 0.975, 0.7999], ["O", 0.7604, 0.5894, 0.967], ["O", 0.4505, 0.9864, 0.4901], ["O", 0.408, 0.6228, 0.8539], ["O", 0.3738, 0.4546, 0.7573], ["O", 0.3552, 0.3538, 0.6033], ["O", 0.2456, 0.6599, 0.7221], ["O", 0.6448, 0.7893, 0.6337], ["Al", 0.8903, 0.8469, 0.5173], ["O", 0.0865, 0.5624, 0.7987], ["Al", 0.1205, 0.7619, 0.9007], ["Al", 0.118, 0.1215, 0.8266], ["O", 0.0419, 0.3957, 0.7258], ["O", 0.8121, 0.8843, 0.8115], ["Al", 0.4158, 0.913, 0.6891], ["O", 0.5688, 0.3066, 0.5487], ["O", 0.3283, 0.3736, 0.8718], ["O", 0.9303, 0.1606, 0.7473], ["O", 0.8052, 0.7691, 0.4814], ["O", 0.1644, 0.7397, 0.6228], ["O", 0.0069, 0.7861, 0.9452], ["Al", 0.3048, 0.524, 0.8906], ["Al", 0.6513, 0.1823, 0.8475], ["O", 0.9654, 0.1946, 0.945], ["O", 0.7109, 0.1835, 0.7929], ["O", 0.0238, 0.3283, 0.5917], ["O", 0.2434, 0.8024, 0.4824], ["Al", 0.0235, 0.4528, 0.5525], ["O", 0.1231, 0.6222, 0.4506], ["O", 0.1578, 0.6041, 0.8858], ["Al", 0.7326, 0.8974, 0.8632], ["Al", 0.5443, 0.1207, 0.6845], ["Al", 0.6364, 0.2454, 0.7477], ["O", 0.6189, 0.1241, 0.4543], ["O", 0.7521, 0.1869, 0.5643], ["O", 0.3793, 0.6259, 0.599]]}, "structure_after_r2scan": {"lattice_angstrom": [[10.88, 0.0, 0.0], [0.0, 10.88, 0.0], [0.0, 0.0, 30.943]], "sites_fractional": [["Si", 0.024, 0.0103, 0.4392], ["Si", 0.2305, 0.2165, 0.4408], ["Si", 0.0238, 0.509, 0.4466], ["Si", 0.2188, 0.7299, 0.4365], ["Si", 0.5131, 0.0197, 0.4431], ["Si", 0.7181, 0.228, 0.437], ["Si", 0.5189, 0.5264, 0.4384], ["Si", 0.7332, 0.7208, 0.4369], ["Si", 0.1255, 0.3685, 0.4001], ["Si", 0.3736, 0.1185, 0.3962], ["Si", 0.1182, 0.8697, 0.3922], ["Si", 0.3734, 0.629, 0.3964], ["Si", 0.6164, 0.374, 0.3948], ["Si", 0.8709, 0.1199, 0.399], ["Si", 0.622, 0.8731, 0.3992], ["Si", 0.8775, 0.6093, 0.398], ["Si", 0.9981, 0.2483, 0.3538], ["Si", 0.2491, 0.9969, 0.3511], ["Si", 0.9914, 0.7422, 0.3512], ["Si", 0.2486, 0.4967, 0.3535], ["Si", 0.4943, 0.2475, 0.3513], ["Si", 0.7481, 0.9959, 0.3531], ["Si", 0.4984, 0.7527, 0.3521], ["Si", 0.7488, 0.4948, 0.3517], ["Si", 0.125, 0.125, 0.3076], ["Si", 0.375, 0.375, 0.3076], ["Si", 0.125, 0.625, 0.3076], ["Si", 0.375, 0.875, 0.3076], ["Si", 0.625, 0.125, 0.3076], ["Si", 0.875, 0.375, 0.3076], ["Si", 0.625, 0.625, 0.3076], ["Si", 0.875, 0.875, 0.3076], ["Si", 0.0, 0.0, 0.2637], ["Si", 0.25, 0.25, 0.2637], ["Si", 0.0, 0.5, 0.2637], ["Si", 0.25, 0.75, 0.2637], ["Si", 0.5, 0.0, 0.2637], ["Si", 0.75, 0.25, 0.2637], ["Si", 0.5, 0.5, 0.2637], ["Si", 0.75, 0.75, 0.2637], ["Si", 0.125, 0.375, 0.2197], ["Si", 0.375, 0.125, 0.2197], ["Si", 0.125, 0.875, 0.2197], ["Si", 0.375, 0.625, 0.2197], ["Si", 0.625, 0.375, 0.2197], ["Si", 0.875, 0.125, 0.2197], ["Si", 0.625, 0.875, 0.2197], ["Si", 0.875, 0.625, 0.2197], ["Si", 0.0, 0.25, 0.1758], ["Si", 0.25, 0.0, 0.1758], ["Si", 0.0, 0.75, 0.1758], ["Si", 0.25, 0.5, 0.1758], ["Si", 0.5, 0.25, 0.1758], ["Si", 0.75, 0.0, 0.1758], ["Si", 0.5, 0.75, 0.1758], ["Si", 0.75, 0.5, 0.1758], ["Si", 0.125, 0.125, 0.1318], ["Si", 0.375, 0.375, 0.1318], ["Si", 0.125, 0.625, 0.1318], ["Si", 0.375, 0.875, 0.1318], ["Si", 0.625, 0.125, 0.1318], ["Si", 0.875, 0.375, 0.1318], ["Si", 0.625, 0.625, 0.1318], ["Si", 0.875, 0.875, 0.1318], ["Si", 0.9976, 0.0034, 0.0876], ["Si", 0.2502, 0.2533, 0.084], ["Si", 0.0114, 0.4939, 0.0862], ["Si", 0.2499, 0.7482, 0.0885], ["Si", 0.4972, 0.0034, 0.0898], ["Si", 0.7451, 0.258, 0.0878], ["Si", 0.5011, 0.4986, 0.0855], ["Si", 0.7517, 0.7504, 0.0878], ["Si", 0.1292, 0.3724, 0.0331], ["Si", 0.3873, 0.1323, 0.0425], ["Si", 0.1276, 0.8788, 0.0455], ["Si", 0.3767, 0.6285, 0.0429], ["Si", 0.6266, 0.3789, 0.0378], ["Si", 0.8747, 0.1371, 0.0458], ["Si", 0.6177, 0.876, 0.0475], ["Si", 0.8907, 0.631, 0.0463], ["Si", 0.9628, 0.2676, 0.9923], ["Si", 0.2745, 0.9853, 0.006], ["Si", 0.0357, 0.733, 0.9999], ["Si", 0.2453, 0.5302, 0.9935], ["Si", 0.5327, 0.2224, 0.9918], ["Si", 0.7305, 0.0204, 0.0101], ["Si", 0.4766, 0.7792, 0.0007], ["Si", 0.7852, 0.4952, 0.0034], ["O", 0.6329, 0.5499, 0.8954], ["O", 0.6231, 0.5612, 0.6116], ["O", 0.4856, 0.2107, 0.8407], ["O", 0.5268, 0.2258, 0.6381], ["O", 0.3921, 0.7989, 0.6506], ["O", 0.2461, 0.7768, 0.7993], ["Al", 0.312, 0.7814, 0.5988], ["Al", 0.5084, 0.6664, 0.6332], ["Al", 0.1533, 0.6505, 0.6719], ["O", 0.5331, 0.7297, 0.9555], ["O", 0.6516, 0.4905, 0.8196], ["O", 0.0044, 0.7709, 0.7617], ["O", 0.0142, 0.7823, 0.5457], ["Al", 0.4044, 0.7465, 0.815], ["O", 0.8739, 0.9837, 0.8952], ["Ho", 0.3231, 0.2775, 0.7752], ["O", 0.6513, 0.0277, 0.6081], ["Al", 0.9722, 0.8604, 0.8097], ["O", 0.4807, 0.2637, 0.9443], ["Al", 0.5798, 0.1757, 0.5825], ["O", 0.9975, 0.6368, 0.6877], ["O", 0.284, 0.0889, 0.8116], ["Al", 0.2197, 0.0663, 0.6838], ["O", 0.2525, 0.8974, 0.5594], ["O", 0.2278, 0.8602, 0.8965], ["Al", 0.8651, 0.2138, 0.7973], ["O", 0.2096, 0.1922, 0.7187], ["O", 0.0083, 0.7598, 0.8542], ["Al", 0.7774, 0.5184, 0.5992], ["O", 0.9686, 0.2182, 0.668], ["Al", 0.3986, 0.9687, 0.5414], ["O", 0.6927, 0.1794, 0.6992], ["O", 0.4283, 0.9158, 0.8083], ["O", 0.8146, 0.9301, 0.9807], ["O", 0.8594, 0.3719, 0.7897], ["O", 0.3697, 0.0832, 0.8939], ["Al", 0.6624, 0.6709, 0.9325], ["O", 0.4821, 0.1924, 0.7344], ["Al", 0.2577, 0.9413, 0.7845], ["O", 0.2043, 0.0456, 0.9651], ["Ho", 0.9872, 0.4319, 0.6563], ["O", 0.6476, 0.3998, 0.7344], ["Al", 0.066, 0.2401, 0.7362], ["O", 0.7743, 0.9079, 0.5539], ["Al", 0.5546, 0.5909, 0.8488], ["O", 0.1987, 0.1539, 0.6295], ["Al", 0.7162, 0.3231, 0.5306], ["O", 0.7553, 0.7847, 0.7205], ["O", 0.8879, 0.5157, 0.8625], ["Ho", 0.5976, 0.4162, 0.6627], ["Ho", 0.6243, 0.8443, 0.7754], ["Al", 0.8002, 0.0514, 0.5808], ["O", 0.7897, 0.4359, 0.6489], ["O", 0.2855, 0.2535, 0.4874], ["O", 0.0051, 0.9418, 0.4904], ["O", 0.1155, 0.2555, 0.7916], ["O", 0.7669, 0.2964, 0.4796], ["Al", 0.9747, 0.4686, 0.7689], ["O", 0.7447, 0.7941, 0.905], ["O", 0.8284, 0.9896, 0.6761], ["Al", 0.8497, 0.14, 0.6959], ["Al", 0.2332, 0.0119, 0.9123], ["O", 0.1816, 0.4875, 0.5564], ["O", 0.6227, 0.0206, 0.855], ["Al", 0.3937, 0.5916, 0.7293], ["O", 0.3104, 0.5084, 0.9469], ["O", 0.9952, 0.4634, 0.4955], ["Al", 0.964, 0.1228, 0.8971], ["O", 0.8486, 0.5729, 0.7547], ["Ho", 0.373, 0.375, 0.5274], ["Al", 0.2675, 0.4938, 0.6039], ["Al", 0.6302, 0.8775, 0.5858], ["O", 0.2932, 0.9471, 0.7277], ["Al", 0.0181, 0.5933, 0.8515], ["Al", 0.43, 0.0499, 0.8422], ["Al", 0.8652, 0.8661, 0.9354], ["O", 0.093, 0.9731, 0.6756], ["O", 0.4824, 0.5757, 0.6812], ["O", 0.5755, 0.7427, 0.8317], ["Al", 0.8959, 0.7032, 0.7251], ["O", 0.4567, 0.4832, 0.4827], ["O", 0.3842, 0.0599, 0.664], ["Al", 0.0441, 0.188, 0.6166], ["O", 0.4241, 0.1085, 0.5728], ["Al", 0.7074, 0.8757, 0.6763], ["Al", 0.1469, 0.6872, 0.7684], ["Al", 0.0065, 0.7199, 0.5985], ["Al", 0.9651, 0.9456, 0.6464], ["O", 0.7288, 0.2915, 0.8735], ["Al", 0.7463, 0.4494, 0.8702], ["O", 0.8019, 0.4395, 0.5528], ["O", 0.9519, 0.0561, 0.6015], ["O", 0.1268, 0.1106, 0.4536], ["O", 0.6282, 0.6228, 0.4525], ["O", 0.1797, 0.5049, 0.6507], ["Al", 0.1384, 0.8593, 0.5183], ["O", 0.569, 0.9503, 0.7021], ["O", 0.9429, 0.1558, 0.8404], ["O", 0.1203, 0.0943, 0.8826], ["O", 0.8721, 0.3858, 0.9832], ["O", 0.9076, 0.8091, 0.6287], ["O", 0.9462, 0.5693, 0.595], ["Al", 0.7355, 0.4715, 0.7733], ["O", 0.372, 0.8815, 0.9871], ["O", 0.4799, 0.8508, 0.5695], ["Al", 0.4036, 0.2478, 0.8957], ["O", 0.1389, 0.636, 0.9821], ["O", 0.6382, 0.1145, 0.9826], ["Al", 0.3547, 0.1939, 0.6173], ["O", 0.4656, 0.7126, 0.7595], ["O", 0.0891, 0.9726, 0.8], ["O", 0.7607, 0.5911, 0.9643], ["O", 0.4535, 0.9843, 0.49], ["O", 0.3924, 0.609, 0.8522], ["O", 0.3664, 0.4556, 0.7561], ["O", 0.3482, 0.3529, 0.6034], ["O", 0.2357, 0.6585, 0.7211], ["O", 0.6372, 0.7904, 0.6343], ["Al", 0.886, 0.8475, 0.5159], ["O", 0.0787, 0.5604, 0.7978], ["Al", 0.1147, 0.7557, 0.9017], ["Al", 0.1133, 0.1207, 0.8258], ["O", 0.0332, 0.3948, 0.7247], ["O", 0.8076, 0.8828, 0.8128], ["Al", 0.4082, 0.9094, 0.6902], ["O", 0.5601, 0.3084, 0.5487], ["O", 0.3158, 0.3646, 0.8729], ["O", 0.9217, 0.1589, 0.7467], ["O", 0.8001, 0.7704, 0.4805], ["O", 0.1577, 0.7381, 0.6221], ["O", 0.0023, 0.7826, 0.9459], ["Al", 0.2932, 0.5158, 0.8909], ["Al", 0.6441, 0.1831, 0.8474], ["O", 0.968, 0.2011, 0.945], ["O", 0.7031, 0.184, 0.7925], ["O", 0.0182, 0.3279, 0.5917], ["O", 0.2418, 0.8043, 0.4818], ["Al", 0.0182, 0.4515, 0.5513], ["O", 0.1213, 0.6236, 0.4517], ["O", 0.148, 0.5981, 0.886], ["Al", 0.745, 0.9154, 0.8654], ["Al", 0.5347, 0.1194, 0.6842], ["Al", 0.6283, 0.2447, 0.747], ["O", 0.6193, 0.123, 0.4543], ["O", 0.7432, 0.1879, 0.5633], ["O", 0.3726, 0.6254, 0.5985]]}, "definitions": "The barrier for holes is the channel's valence edge less the insulator's, and that for electrons is the insulator's conduction edge less the channel's. By our own rule, the glass's valence edge passes over one filled level for every 20 anions, which in oxides usually puts it 0.2 to 0.7 eV under the highest, and with nitrogen can put it further. Its conduction edge passes over up to as many empty levels that are spread over fewer than ten atoms.", "run_times": ["r²SCAN and HSE06 on the channel's crystal in our DFT code (8 atoms): 26 s on 16 vCPUs (Intel Xeon).", "melt, quench and vibrations of the glass with PET-MAD, 6 runs (120 atoms): 2,425 to 4,408 s each on 4 vCPUs (AMD EPYC).", "r²SCAN relaxation of the glass in our DFT code, 6 runs (120 atoms): 76 to 588 s each on 16 vCPUs (AMD EPYC, Intel Xeon).", "levels of the glass in our DFT code, once with HSE06 and twice with dielectric-dependent PBE0, 6 runs (120 atoms): 117 to 457 s each on 16 vCPUs (AMD EPYC, Intel Xeon).", "melt and quench of the insulator on the channel with PET-MAD, 10 runs (234 atoms): 1,118 to 1,549 s each on 16 vCPUs (AMD EPYC).", "r²SCAN relaxation of the stack in our DFT code, 10 runs (234 atoms): 147 to 346 s each on 16 vCPUs (Intel Xeon)."]}